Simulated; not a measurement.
{"formula": "RbAgFeCl5", "space_group": "C2/c", "property": "relaxed structure and formation energy", "method": {"name": "r²SCAN+U+rVV10 (U = 2.5 eV on Fe)", "program": "dft", "known_error": "On oxides and halides with a U in our tests, it missed measured formation enthalpies by 0.03 eV per atom and volumes by 2% on average. Its competing phases and elements may have used any of our builds. Put on one zero, their energies agreed within 0.13 meV per atom in nine of ten, but about one magnetic run in fifty ended in another state."}, "notes": ["A learned potential took the relaxation's first steps, and DFT finished it. No distortion of lower symmetry was looked for, except any that an order of spins or orbitals brings, so the crystal may be unstable against one.", "The hull is built from a list of measured and predicted phases of these elements, in the same method. Most of those were relaxed by a learned potential and then loosely by DFT, which in a few left the potential's cell as it was.", "The energies of the metals with a U, and of O₂, F₂ and Cl₂, each have a shift that is fitted to measured formation enthalpies.", "A label such as Cl1 counts that element's sites, in the structure's order.", "The formation energy is relative to bcc Rb, fcc Ag, Fe's fitted energy and Cl₂'s fitted energy.", "Our list of phases has no other structure of this formula, so none was compared.", "Its gap is called direct or indirect in the zone of the magnetic cell, which is twice as large as the crystal's primitive cell and folds its bands.", "In our tests on five chlorides and bromides, the gap in r²SCAN with a U was up to 1.5 eV too narrow.", "r²SCAN+U+rVV10 can choose the wrong magnetic order, or give one to a crystal that really has none."], "values": {"formation_energy_eV_per_atom": -1.25, "energy_above_hull_meV_per_atom": 36, "band_gap_eV": 0.99, "gap_is_direct": true, "least_direct_gap_eV": 0.99, "density_g_per_cm3": 3.12, "volume_Å3_per_atom": 28.4, "magnetic_order": "antiferromagnetic", "kind_of_order_is_decided_in_this_method": true, "net_moment_μB_per_formula_unit": 0.0, "dimensions_of_bonding": 3, "is_polar": false, "nearest_neighbours_Å": {"Fe–Cl": 2.21, "Ag–Cl": 2.42, "Rb–Cl": 3.21}, "neighbours": {"Rb": "9 Cl at 3.21 to 3.62 Å", "Ag": "6 Cl (2 at 2.42, 2 at 3.00 and 2 at 3.04 Å, the nearest two 180° apart) [AgCl₆ octahedron, uneven bonds, angles 80 to 100°]", "Fe": "4 Cl (2 at 2.21 and 2 at 2.22 Å) [FeCl₄ tetrahedron]", "Cl1": "2 Ag at 2.42 Å (128° apart) and 1 Rb at 3.21 Å", "Cl2": "1 Fe at 2.21 Å, 1 Ag at 3.00 Å and 2 Rb at 3.27 and 3.45 Å", "Cl3": "1 Fe at 2.22 Å, 1 Ag at 3.04 Å and 2 Rb at 3.37 and 3.62 Å"}, "lowest_mixture_of_other_formulas": [{"formula": "Rb2AgFeCl6", "space_group": "I4/m", "share_of_atoms": 0.625, "formation_energy_eV_per_atom": -1.513, "structure_is_from": "our own calculations"}, {"formula": "FeCl3", "space_group": "R-3", "share_of_atoms": 0.25, "formation_energy_eV_per_atom": -1.054, "structure_is_from": "the Materials Project"}, {"formula": "AgCl", "space_group": "Fm-3m", "share_of_atoms": 0.125, "formation_energy_eV_per_atom": -0.617, "structure_is_from": "the Materials Project"}], "energy_above_that_mixture_meV_per_atom": 36}, "structure": {"cell": {"a": 9.058, "b": 12.377, "c": 8.706, "beta": 111.36}, "sites": [["Rb", "4e", 0, 0.3448, 0.25], ["Ag", "4a", 0, 0, 0], ["Fe", "4e", 0, 0.6771, 0.25], ["Cl", "4e", 0, 0.085, 0.25], ["Cl", "8f", 0.1249, 0.2197, 0.6296], ["Cl", "8f", 0.1655, 0.4257, 0.9467]], "relaxed_in": "r²SCAN+U+rVV10 (U = 2.5 eV on Fe)", "before_relaxation": {"source": "a calculated one from the Alexandria database", "space_group": "C2/c", "cell": {"a": 9.472, "b": 12.775, "c": 8.822, "beta": 109.11}, "sites": [["Rb", "4e", 0, 0.3399, 0.25], ["Ag", "4a", 0, 0, 0], ["Fe", "4e", 0, 0.6767, 0.25], ["Cl", "4e", 0, 0.0804, 0.25], ["Cl", "8f", 0.1236, 0.2219, 0.6329], ["Cl", "8f", 0.1536, 0.424, 0.9362]]}}, "notes_on_the_results": {"notes": ["Through its 6 Cl, Ag shares corners with 2 Ag (Ag–Cl–Ag 128°) and 4 Fe. Through its 4 Cl, Fe shares corners with 4 Ag. That count leaves out Rb.", "Occupations of the d shells' natural orbitals, out of 1 for each spin, with U = 2.5 eV on Fe: Fe, majority 1.00 × 5 and minority 0.26 × 2, 0.22, 0.13, 0.12."]}, "run_times": {"relaxation_and_ground_state": ["The learned potential PET-OMat, first guess at the structure, which DFT may not use (16 atoms): 8 s on 4 vCPUs (Intel Xeon).", "r²SCAN+U+rVV10 single point, 18 runs (spin-polarised): from 8 s (16 atoms, 3×3×3 k-mesh) to 53 s (32 atoms, 48 k-points) on 16 vCPUs, summing to 7.0 min.", "r²SCAN+U+rVV10 single point (16 atoms, 45 k-points, light settings): 20 s on 4 vCPUs (Intel Xeon).", "r²SCAN+U+rVV10 relaxation, 2 runs (16 atoms, spin-polarised): 14 s (45 k-points, 2 steps) and 15 s (3×3×3 k-mesh, 6 steps) on 16 vCPUs (Intel Xeon).", "r²SCAN+U+rVV10 single point with band energies, 2 runs (32 atoms, 48 k-points, spin-polarised): 2.2 min (bands at 56 k-points) and 3.0 min (bands at 114 k-points) on 16 vCPUs (Intel Xeon).", "Together these used 3.4 vCPU-hours."]}}